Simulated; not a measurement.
{"formula": "HgSiPH", "space_group": "P3m1", "property": "orbital make-up of the electronic states", "method": {"name": "r²SCAN+rVV10, with Löwdin's projections of the states", "program": "our DFT code", "known_error": "In our tests on 61 crystals, our DFT code and VASP agreed within 0.05 eV on a centre and 1 point on a share nine times in ten, but another choice of orbitals often changes a share by 10 to 60% of itself, and typically moves a centre by 0.1 eV, or by 0.3 for an early metal's d and 0.7 for a metal's p."}, "notes": ["Our DFT code projects the states on free atoms' orbitals, made orthogonal by Löwdin's method, and our own script averages over energy, so counts and shares are approximate.", "A shell's centre is the mean energy of the middle 80% of its filled states, over all its element's atoms, and its marks are the means around their 10% and 90% points. Its count includes its share of the bonds, so a formally empty shell has one too.", "Energies are from the valence-band top, and states are counted down to −12 eV, or −17 for Hg 5d, Si 3p and P 3p. A shell may have gaps between its marks, so its centre is a mean and needn't be a level. Weight in a distant band can pull a mark far out, and the centre too.", "The shares of the highest filled and the lowest empty state are means over any states that are degenerate with them. Those within 0.3 eV can differ, since a flatter band nearby can outweigh that state.", "These states are calculated without spin–orbit coupling, which would split Hg 5d.", "The remaining notes are on the crystal's structure and ground state.", "The gap in r²SCAN+rVV10 is typically 20 to 30% too narrow, by our tests."], "caution": "Some of these results are doubtful; see the notes after them.", "structure": {"cell": {"a": 3.49, "c": 7.856}, "sites": [["Hg", "1a", 0, 0, 0], ["Si", "1b", "1/3", "2/3", 0.4833], ["P", "1c", "2/3", "1/3", 0.609], ["H", "1b", "1/3", "2/3", 0.2934]], "relaxed_in": "r²SCAN+rVV10", "starting_structure": "a calculated one from the Alexandria database"}, "values": {"filled_shells": {"Hg 5d": {"electrons_per_atom": 10.0, "centre_eV": -5.28, "lower_mark_eV": -5.7, "upper_mark_eV": -4.9}, "Si 3p": {"electrons_per_atom": 2.5, "centre_eV": null, "lower_mark_eV": null, "upper_mark_eV": -2.0}, "P 3p": {"electrons_per_atom": 3.7, "centre_eV": -3.41, "lower_mark_eV": -7.8, "upper_mark_eV": -1.4}, "H 1s": {"electrons_per_atom": 1.1, "centre_eV": -5.22, "lower_mark_eV": -8.0, "upper_mark_eV": -1.6}}, "shares_within_0.3_eV_of_the_valence_band_top_percent": {"P 3p": 4, "Si 3p": 2, "Hg 5d": 2, "the rest": 92}, "shares_within_0.3_eV_of_the_conduction_band_bottom_percent": {"Si 3p": 26, "P 3p": 10, "H 1s": 6, "the rest": 58}, "shares_of_the_highest_filled_state_percent": {"Hg 5d": 1, "the rest": 99}, "shares_of_the_lowest_empty_state_percent": {"Si 3p": 26, "P 3p": 10, "H 1s": 7, "the rest": 58}}, "ground_state": {"method": "r²SCAN+rVV10", "program": "our DFT code", "energy_above_hull_meV_per_atom": 61, "magnetic_order": "none"}, "notes_on_the_results": {"notes": ["Part of Si 3p lies far down, among the s bands, which pull its lower mark down to −11.1 eV, and can pull its centre too, which comes out at −5.10 eV, so neither is given as a value.", "The rest of the states lies in shells that aren't named, such as most elements' outer s, or in no orbital, as between the atoms. At the valence-band top and conduction-band bottom it is so large that the named shells are a poor description. Most metals' empty p shells aren't projected on, so their neighbours' counts and shares take in part of that weight.", "The remaining notes are on the crystal's structure and ground state.", "The crystal's relaxation moved far from the starting structure.", "The crystal's relaxation began in space group Cm with 4 atoms in the primitive cell, and ended within 0.03 Å of the higher symmetry of space group P3m1."]}, "run_times": {"this_property": ["Our DFT code, r²SCAN+rVV10 single point with density of states (4 atoms, 256 k-points, 2,268-point k-mesh for the density of states): 12 s on 16 vCPUs (Intel Xeon)."]}}